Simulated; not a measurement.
{"formula": "La4Mg3Co", "space_group": "P4/mmm", "property": "magnetocrystalline anisotropy and orbital moments", "method": {"name": "r²SCAN with spin–orbit coupling, in the projected form, by second variation, summed by tetrahedra", "program": "dft", "known_error": "On 20 ferromagnetic metals in our tests, given their measured structures and orders, it had the measured easy direction for 16 and the anisotropy constant within a factor of two for 10, but another order can reverse its sign. r²SCAN has no unique form for spins that can tilt. On 60 random magnets with small cells, in the DFT code but with smearing, older PAW data and coarser k-meshes, the spin–orbit part in its multicollinear form, which we trust less, differed from the projected form's by a median of 21%, and had the other sign for 6. In the projected form, second variation came within 10% of self-consistent runs for 56 of the 58 of those that had both."}, "notes": ["The anisotropy is for 0 K, and includes the dipolar energy. We haven't tested the orbital moments against measurements.", "An element's sites are numbered as they come in the structure.", "The remaining notes are on the crystal's structure and ground state.", "r²SCAN puts the magnetic metals Cr, Fe and Co too low in energy beside many of their compounds, so one that has been made can seem unstable, most of all where that element is among its competing phases.", "r²SCAN can give a metal moments that are too large, or that the real one lacks, and can choose the wrong order."], "caution": "The crystal's structure or ground state is in some doubt; see the notes after the results.", "values": {"anisotropy_constant_MJ_per_m3": 0.045, "anisotropy_energy_meV_per_magnetic_atom": 0.065, "easy_axis": "c", "direction_is_clear_of_the_k_point_error": true, "spin_magnetisation_T": 0.06, "orbital_moments_μB": {"spins along c": {"La1": -0.013, "La2": -0.009, "Co": 0.069}, "spins along a": {"La1": 0.001, "La2": -0.011, "Co": 0.066}}}, "structure": {"cell": {"a": 3.754, "c": 16.697}, "sites": [["La", "2g", 0, 0, 0.1314], ["La", "2g", 0, 0, 0.4001], ["Mg", "1c", 0.5, 0.5, 0], ["Mg", "2h", 0.5, 0.5, 0.2621], ["Co", "1d", 0.5, 0.5, 0.5]], "relaxed_in": "r²SCAN", "starting_structure": "a guess, made by putting other elements into a known structure and scaling its cell"}, "ground_state": {"method": "r²SCAN", "program": "dft", "energy_above_hull_meV_per_atom": 41, "magnetic_order": "ferromagnetic", "kind_of_order_is_decided_in_this_method": false}, "notes_on_the_results": {"notes": ["Spin–orbit coupling is added to the collinear state by second variation. In r²SCAN the spin moments within atomic spheres are La1 0.07, La2 −0.15, Co 1.67 μB.", "The easy axis is c. Spins at right angles to it, along a, cost 0.065 meV per magnetic atom more, so K = 0.045 MJ/m³, to within about 0.017 from the k-points and how they are summed.", "In meV per magnetic atom, the energy along a less that along c is made of +0.053 from spin–orbit coupling in second variation with smearing, +0.019 from removing the smearing and −0.007 from the dipolar fields between the atoms (without a sample's shape). Half the change in each element's spin–orbit energy is La +0.031, Mg +0.001, Co +0.021. That splits what two elements cause together equally between them, and would add up to the first part if second order were exact.", "Orbital moments are means over a site's atoms, projected on orthogonalised (Löwdin) atomic orbitals, in second variation, and positive where parallel to the atom's spin.", "The anisotropy field 2|K|/M would be 1.96 T and the hardness 4.14, but no field, magnetic hardness or energy product is given as a value where μ₀M is under 0.2 T.", "The dipolar part is summed over the spin density of the run without spin–orbit coupling. It leaves out each atom's field on itself, taking an atom to be all the points that lie nearest to it.", "In its projected form, r²SCAN sees the spin density only along the direction that is being tested, so a tilt of the spins away from that direction has no exchange field.", "The finest k-mesh has 1,600 points. The directions' energies are summed on it by tetrahedra, which have no smearing but converge more slowly with the k-mesh. The density, the spin and orbital moments and the elements' shares have a Gaussian smearing of 0.1 eV. The PAW data and the cutoff, of 561 eV, are the defaults of the DFT code.", "The remaining notes are on the crystal's structure and ground state.", "The magnetic order is undecided, since the lowest states are too close to rank with confidence."]}, "run_times": {"this_property": ["r²SCAN single point (8 atoms, 200 k-points, spin-polarised): 92 s on 4 vCPUs (Intel Xeon).", "NumPy and SciPy, dipolar sum over the spin density: 11 s on 4 vCPUs (Intel Xeon).", "r²SCAN single point with force-theorem magnetic anisotropy, continued from the converged state (8 atoms, 200 k-points, 1,600-point k-mesh for the non-self-consistent bands, spin-polarised): 6.1 min on 4 vCPUs (Intel Xeon).", "Together these used 31 vCPU-minutes."]}}